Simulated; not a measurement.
{"formula": "C14H19NO3", "space_group": "Cc", "property": "relaxed structure and formation energy", "method": {"name": "r²SCAN+rVV10", "program": "dft", "known_error": "On molecular and organic crystals with hydrogen in our tests, none with a Hubbard U, it put 14 formation energies 0.1 eV per atom below their measured enthalpies, and made volumes 5% too small, on average. Its competing phases and elements may have used any of our builds. Put on one zero, their energies agreed within 0.13 meV per atom in nine of ten, but about one magnetic run in fifty ended in another state."}, "notes": ["The hull is built from a list of measured and predicted phases of these elements, in the same method. Most of those were relaxed by a learned potential and then loosely by DFT, which in a few left the potential's cell as it was.", "The formation energy leaves out zero-point energy, which matters with so much hydrogen, and in our tests those of compounds rich in N–H bonds lay 0.06 to 0.19 eV per atom below their measured enthalpies.", "The cohesive energy is relative to free atoms, and not to free molecules.", "An organic compound can lie far above the hull and still keep, since its bonds change only over high barriers.", "The groups are judged by their atoms' distances, and leave out bonds to metals.", "A label such as C1 counts that element's sites, in the structure's order.", "The formation energy is relative to graphite, H₂ molecules, O₂ molecules and N₂ molecules.", "Our list of phases has no other structure of this formula, so none was compared.", "In a crystal of molecules, the gap in r²SCAN+rVV10 was typically 35 to 45% narrower than by G₀W₀ in our tests."], "values": {"formation_energy_eV_per_atom": -0.252, "energy_above_hull_meV_per_atom": 135, "cohesive_energy_eV_per_atom": 4.73, "band_gap_eV": 3.33, "gap_is_direct": false, "least_direct_gap_eV": 3.35, "density_g_per_cm3": 1.35, "volume_Å3_per_atom": 8.32, "magnetic_order": "none", "covalent_groups_of_non_metals_per_formula_unit": {"C14H19NO3": 1}, "dimensions_of_bonding": 0, "is_polar": true, "nearest_neighbours_Å": {"H–O": 0.98, "H–N": 1.02, "C–H": 1.08, "C–O": 1.25, "C–C": 1.38}, "neighbours": {"C1, C5 and C14": "1 H at 1.08 Å and 2 C at 1.38 to 1.40 Å (C–C–C 120 to 122°)", "C2, C3, C8, C11 and C13": "2 H at 1.09 to 1.10 Å (106 to 108° apart) and 2 C at 1.52 to 1.53 Å (C–C–C 111 to 112°)", "C4 and C6": "1 O at 1.35 Å and 2 C at 1.38 to 1.41 Å", "C7": "1 H at 1.09 Å, 1 N at 1.46 Å and 2 C at 1.53 Å", "C9": "3 H (2 at 1.09 and 1 at 1.10 Å) and 1 O at 1.42 Å", "C10": "1 O at 1.25 Å, 1 N at 1.34 Å and 1 C at 1.48 Å", "C12": "3 C (1 at 1.39, 1 at 1.40 and 1 at 1.48 Å)", "H1, H2, H3, H4, H5, H6, H8, H9, H10, H12, H13, H14, H15, H16, H17, H18 and H19": "1 C at 1.08 to 1.10 Å", "H7": "1 O at 0.98 Å, facing 1 O at 1.86 Å (O–H···O 136°)", "H11": "1 N at 1.02 Å, facing 1 O at 1.92 Å (N–H···O 158°)", "O1": "1 H at 0.98 Å and 1 C at 1.35 Å", "O2": "2 C at 1.35 and 1.42 Å (117° apart)", "O3": "1 C at 1.25 Å", "N": "1 H at 1.02 Å and 2 C at 1.34 and 1.46 Å (C–N–C 122°)"}, "lowest_mixture_of_other_formulas": [{"formula": "CH4", "space_group": "I-43m", "share_of_atoms": 0.338, "formation_energy_eV_per_atom": -0.258, "structure_is_from": "the Materials Project"}, {"formula": "C", "share_of_atoms": 0.311}, {"formula": "NH3·H2O", "space_group": "Pbca", "share_of_atoms": 0.189, "formation_energy_eV_per_atom": -0.675}, {"formula": "H2O", "space_group": "R-3", "share_of_atoms": 0.162, "formation_energy_eV_per_atom": -1.067, "structure_is_from": "the Materials Project"}], "energy_above_that_mixture_meV_per_atom": 135}, "structure": {"cell": {"a": 10.802, "b": 15.234, "c": 7.873, "beta": 108.15}, "sites": [["C", "4a", 0, 0.0228, 0], ["C", "4a", 0.0238, 0.4602, 0.6084], ["C", "4a", 0.0388, 0.2939, 0.4273], ["C", "4a", 0.0609, 0.2007, 0.9854], ["C", "4a", 0.1026, 0.0597, 0.1348], ["C", "4a", 0.1327, 0.1486, 0.1304], ["C", "4a", 0.1512, 0.4301, 0.5805], ["C", "4a", 0.1573, 0.3302, 0.5727], ["C", "4a", 0.2964, 0.1432, 0.4122], ["C", "4a", 0.3131, 0.4563, 0.2097], ["C", "4a", 0.4056, 0.076, 0.9631], ["C", "4a", 0.4254, 0.425, 0.36], ["C", "4a", 0.4114, 0.1758, 0.9536], ["C", "4a", 0.4584, 0.3367, 0.3543], ["H", "4a", 0.0224, 0.468, 0.1117], ["H", "4a", 0.023, 0.4363, 0.7396], ["H", "4a", 0.0425, 0.3158, 0.2961], ["H", "4a", 0.0427, 0.2221, 0.4258], ["H", "4a", 0.1586, 0.0188, 0.2442], ["H", "4a", 0.1566, 0.4575, 0.4548], ["H", "4a", 0.167, 0.3081, 0.0523], ["H", "4a", 0.1592, 0.3035, 0.7028], ["H", "4a", 0.2286, 0.1149, 0.4757], ["H", "4a", 0.2477, 0.311, 0.5478], ["H", "4a", 0.2841, 0.4353, 0.8437], ["H", "4a", 0.3158, 0.0556, 0.9885], ["H", "4a", 0.3542, 0.0912, 0.3786], ["H", "4a", 0.328, 0.2008, 0.8461], ["H", "4a", 0.3611, 0.1896, 0.5016], ["H", "4a", 0.4027, 0.0483, 0.8332], ["H", "4a", 0.4013, 0.2962, 0.2455], ["H", "4a", 0.4037, 0.2028, 0.0785], ["H", "4a", 0.4801, 0.4534, 0.0063], ["O", "4a", 0.0845, 0.2869, 0.9707], ["O", "4a", 0.2278, 0.1914, 0.2564], ["O", "4a", 0.268, 0.4087, 0.0749], ["N", "4a", 0.2635, 0.4641, 0.7212]], "relaxed_in": "r²SCAN+rVV10", "before_relaxation": {"source": "a measured one from the Crystallography Open Database", "space_group": "Cc", "cell": {"a": 11.123, "b": 15.372, "c": 8.111, "beta": 109.4}, "sites": [["C", "4a", 0, 0.0232, 0], ["C", "4a", 0.0294, 0.4568, 0.6136], ["C", "4a", 0.0533, 0.2941, 0.4391], ["C", "4a", 0.0637, 0.1976, 0.9876], ["C", "4a", 0.1033, 0.0587, 0.1317], ["C", "4a", 0.1351, 0.1455, 0.1278], ["C", "4a", 0.1553, 0.431, 0.5903], ["C", "4a", 0.1671, 0.3327, 0.5833], ["C", "4a", 0.3009, 0.1402, 0.4038], ["C", "4a", 0.3145, 0.4554, 0.2151], ["C", "4a", 0.4157, 0.082, 0.9699], ["C", "4a", 0.427, 0.4246, 0.3637], ["C", "4a", 0.4277, 0.1798, 0.9609], ["C", "4a", 0.4613, 0.3376, 0.3598], ["H", "4a", 0.0219, 0.479, 0.1113], ["H", "4a", 0.0286, 0.4362, 0.7289], ["H", "4a", 0.0548, 0.3144, 0.3239], ["H", "4a", 0.0604, 0.2299, 0.4417], ["H", "4a", 0.1524, 0.0228, 0.2251], ["H", "4a", 0.1562, 0.4553, 0.4763], ["H", "4a", 0.1576, 0.2967, 0.0544], ["H", "4a", 0.1715, 0.3074, 0.6974], ["H", "4a", 0.2406, 0.1162, 0.4566], ["H", "4a", 0.2468, 0.3176, 0.5609], ["H", "4a", 0.297, 0.4376, 0.8265], ["H", "4a", 0.3361, 0.0675, 0.9931], ["H", "4a", 0.3484, 0.0927, 0.3734], ["H", "4a", 0.3563, 0.2026, 0.8612], ["H", "4a", 0.3605, 0.1793, 0.4873], ["H", "4a", 0.4106, 0.0562, 0.8559], ["H", "4a", 0.4125, 0.3017, 0.2661], ["H", "4a", 0.4217, 0.2062, 0.0693], ["H", "4a", 0.4795, 0.4634, 0.0036], ["O", "4a", 0.0897, 0.2835, 0.9746], ["O", "4a", 0.2328, 0.1875, 0.2496], ["O", "4a", 0.2725, 0.4098, 0.0815], ["N", "4a", 0.2639, 0.4676, 0.7295]]}}, "measured": ["Measured at 170 K: a = 11.123 Å, b = 15.372 Å, c = 8.111 Å and β = 109.40° (Zhang et al., Zeitschrift für Kristallographie - New Crystal Structures, 2022; COD 8105745). The relaxed volume is 5.9% smaller. In the measured cell, the relaxed fractional coordinates put every atom but H within 0.14 Å of its measured place, and every H within 0.25 Å. A measured place of H is often rough, above all where it was found with X-rays, which hardly see H and put it too near the atom that it is bonded to."], "notes_on_the_results": {"notes": ["DFT reaches this structure both by itself and after a learned potential has taken the relaxation's first steps. No distortion of lower symmetry was looked for, except any that an order of spins or orbitals brings, so the crystal may be unstable against one.", "Its volume ends 6% smaller than in the measured structure from which it began. The calculation leaves out thermal and zero-point expansion.", "The strongest bonds, judged by their lengths, form separate C₁₄H₁₉O₃N groups, and the shortest contact between those is H–O at 1.86 Å. Between atoms other than H it is O–O at 2.65 Å.", "No moments survive from a start with parallel spins.", "The band gap is indirect, from Γ to the zone-boundary point k = (0, 1, 0). The least direct gap lies at the zone-boundary point k = (0, 1, 0). Here k is in the reciprocal axes of the conventional cell."]}, "run_times": {"relaxation_and_ground_state": ["The learned potential PET-MAD, first guess at the structure, which DFT may not use (74 atoms): 75 s on 4 vCPUs (AMD EPYC).", "r²SCAN+rVV10 single point, 2 runs (74 atoms, 18 k-points, spin-polarised): 21 s each on 16 vCPUs (AMD EPYC).", "r²SCAN+rVV10 relaxation, 4 runs (74 atoms): from 18 s (24 k-points, 2 steps) to 54 s (18 k-points, 15 steps) on 16 vCPUs (Intel Xeon), summing to 2.3 min.", "r²SCAN+rVV10 single point with band energies, 2 runs (74 atoms, 24 k-points): 15 s (bands at 10 k-points) and 64 s (bands at 50 k-points) on 16 vCPUs (Intel Xeon).", "Together these used 75 vCPU-minutes."]}}